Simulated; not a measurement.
{"formula": "NiTa2O6", "space_group": "Pbcn", "property": "electric field gradients and quadrupole couplings", "method": {"name": "r²SCAN+U (U = 2.4 eV on Ni)", "program": "our DFT code", "known_error": "In our tests on 74 crystals, none a known magnet or with a U, 83 quadrupole couplings lay typically 10% from the measured ones, but small ones can be far off, and in four salts with nearly degenerate d orbitals Fe's Mössbauer splittings were mostly 1.6 to 3 times too large."}, "notes": ["The gradients are for atoms at rest. Vzz is the tensor's principal value of largest size. A coupling is the size of eQVzz/h, for the isotope's tabulated quadrupole moment Q (Stone, IAEA, INDC(NDS)-0833, 2021). A site's number counts its element's sites in the structure's order.", "Spin–orbit coupling is left out, which can move the gradients at and beside Ta. In our tests it moved some heavy elements' by next to nothing, and Bi's in Bi₂Se₃ by over half.", "The gradient at Ni is less sure than the known error says. In our repeats of gradients over 0.3 × 10²¹ V/m² that passed our other checks, our DFT code's and VASP's sizes differed by over a quarter at 17 of 48 sites of Ni and 12 of 44 of Ir, against 4% of all others.", "The gradients are those of the magnetic state, whose order, uneven filling of the orbitals or slight distortion can give a site a gradient or an asymmetry that the structure's symmetry forbids. Where it makes a site's atoms differ, the largest is given. An NQR line leaves out the hyperfine field of that order, which would split it.", "The remaining notes are on the crystal's structure and ground state.", "In our tests on oxides of divalent Mn or Ni, the gap in r²SCAN with a U was mostly too narrow, by up to 1.8 eV.", "r²SCAN+U can choose the wrong magnetic order, or give one to a crystal that really has none."], "caution": "Some of these results are doubtful; see the notes after them.", "structure": {"cell": {"a": 14.073, "b": 5.7, "c": 5.033}, "sites": [["Ni", "4c", 0, 0.1522, 0.25], ["Ta", "8d", 0.1591, 0.3227, 0.7529], ["O", "8d", 0.0788, 0.1151, 0.9106], ["O", "8d", 0.0951, 0.394, 0.4236], ["O", "8d", 0.2441, 0.3755, 0.0789]], "relaxed_in": "r²SCAN+U (U = 2.4 eV on Ni)", "starting_structure": "a guess, made by putting other elements into a known structure and scaling its cell"}, "values": {"sites": {"Ni": {"Vzz_1e21_V_per_m2": -1.31, "asymmetry": 0.08, "isotope": "61Ni", "quadrupole_coupling_size_MHz": 5.12, "highest_NQR_line_MHz": 2.56}, "Ta": {"Vzz_1e21_V_per_m2": 16.0, "asymmetry": 0.5, "isotope": "181Ta", "quadrupole_coupling_size_MHz": 1224, "highest_NQR_line_MHz": 256}, "O1": {"Vzz_1e21_V_per_m2": -2.07, "asymmetry": 0.99, "isotope": "17O", "quadrupole_coupling_size_MHz": 1.28, "highest_NQR_line_MHz": 0.339}, "O2": {"Vzz_1e21_V_per_m2": -3.28, "asymmetry": 0.92, "Vzz_axis": "at 74° to its shortest bond (to Ta)", "isotope": "17O", "quadrupole_coupling_size_MHz": 2.03, "highest_NQR_line_MHz": 0.544}, "O3": {"Vzz_1e21_V_per_m2": -3.82, "asymmetry": 0.56, "Vzz_axis": "at 88° to its shortest bond (to Ta)", "isotope": "17O", "quadrupole_coupling_size_MHz": 2.36, "highest_NQR_line_MHz": 0.672}}}, "ground_state": {"method": "r²SCAN+U", "program": "our DFT code", "energy_above_hull_meV_per_atom": 0, "magnetic_order": "ferromagnetic", "kind_of_order_is_decided_in_this_method": false}, "notes_on_the_results": {"notes": ["By Löwdin's projections, O1's p orbital along the axis of Vzz holds 1.68 electrons, and the two across it 1.65 each on average; O2's p orbital along the axis of Vzz holds 1.71 electrons, and the two across it 1.64 each on average; O3's p orbital along the axis of Vzz holds 1.73 electrons, and the two across it 1.64 each on average. These counts move charge from anions to cations, so they compare only between sites with like neighbours, and to about 0.03 electron. In our tests an imbalance of under 0.2 electron followed the gradient poorly.", "Where the asymmetry is near 1, Vzz's sign and axis say little.", "The remaining notes are on the crystal's structure and ground state.", "The magnetic order is undecided, since the lowest states are too close to rank with confidence.", "The gap depends on the order: in r²SCAN+U and on the same k-points, another state, with opposed spins and no net moment, has a gap that is 0.09 eV wider."]}, "run_times": {"this_property": ["Our DFT code, r²SCAN+U single point with electric field gradients (36 atoms, 100 k-points, spin-polarised): 59 s on 16 vCPUs (AMD EPYC).", "Our DFT code, r²SCAN+U single point (36 atoms, 100 k-points, spin-polarised): 85 s on 16 vCPUs (AMD EPYC).", "Together these used 38 vCPU-minutes."]}}